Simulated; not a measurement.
{"formula": "Rh2MnAl", "space_group": "Fm-3m", "property": "surface energy and work function", "of": {"face": "(1 0 0)", "terminations": ["2 Rh, with MnAl at 1.50 Å beneath it as cut", "MnAl, with 2 Rh at 1.50 Å beneath it as cut"]}, "method": {"name": "r²SCAN on a slab", "program": "dft", "known_error": "In our r²SCAN tests on four faces of Fe and Ni, work functions were 0.25 to 1.0 eV too low, and Fe's mean surface energy matched measurement; other magnets' are untested."}, "notes": ["Those differ slightly, which adds to the error of any difference between the runs, and can by itself fail a check.", "The slab was started in the crystal's magnetic order, and no other was tried at the face.", "The surface stress is rough: in our test on one face of a metal, it went from 0.8 to 1.9 N/m with the mesh and the thickness.", "The moments are sizes, for each element's outermost atoms, however deep those lie. Each is within a sphere whose radius is about 0.4 of its atom's shortest bond, so a change in that bond at the face changes the value by that alone.", "The cut breaks 22.1 Rh–Al (2.60 to 2.62 Å), 22.1 Rh–Mn (2.60 to 2.61 Å), 11.1 Mn–Al (3.01 Å) and 11.1 Rh–Rh (3.00 to 3.02 Å) bonds per nm², for the two new faces together.", "The slab's two sides differ, so its energy and stress are their means, and any pair of numbers is in the order of the terminations.", "The slab is bare and stoichiometric. A learned potential (PET-OMat) chose its cut and starting positions, from which r²SCAN relaxed it, with its middle held. A reconstruction may have been missed, and no other thickness was tried.", "The remaining notes are on the crystal's structure and ground state.", "r²SCAN can give a metal moments that are too large, or that the real one lacks, and can choose the wrong order."], "values": {"mean_surface_energy_J_per_m2": 2.52, "work_function_eV": [4.14, 2.94], "mean_tensile_surface_stress_averaged_over_directions_N_per_m": 1.3, "outer_atoms_move_out_from_slab_middle_A": [{"Rh": -0.14}, {"Al": -0.19, "Mn": 0.07}], "moment_within_spheres_of_topmost_atoms_μB": [{"Mn": 3.66}, {"Mn": 4.2}], "their_moment_within_spheres_in_the_crystal_μB": [{"Mn": 3.88}, {"Mn": 3.88}]}, "structure": {"cell": {"a": 6.013}, "sites": [["Rh", "8c", 0.25, 0.25, 0.25], ["Mn", "4a", 0, 0, 0], ["Al", "4b", 0.5, 0.5, 0.5]], "relaxed_in": "r²SCAN", "starting_structure": "a calculated one from the Materials Project", "slab": {"atoms": 32, "thickness_A": 12.0, "surface_cell": {"a": 4.25, "b": 8.51, "gamma": 90.0}}}, "ground_state": {"method": "r²SCAN", "program": "dft", "energy_above_hull_meV_per_atom": 0, "magnetic_order": "antiferromagnetic"}, "run_times": {"this_property": ["The learned potential PET-OMat, first guess at the structure, which DFT may not use (8 atoms): 14 s on 4 vCPUs (AMD EPYC).", "The learned potential PET-OMat, screening and relaxations of candidate slabs, 3 runs (at most 96 atoms): from 20 s (1 face) to 67 s (8 faces) on 16 vCPUs, summing to 1.8 min.", "r²SCAN relaxation in a fixed cell, 5 runs (spin-polarised, cell with vacuum): from 32 s (16 atoms, 81 k-points, 4 steps) to 2.3 min (32 atoms, 45 k-points, 5 steps) on 16 vCPUs (AMD EPYC), summing to 5.5 min.", "r²SCAN single point, 8 runs (spin-polarised): from 17 s (8 atoms, 1,690 k-points) to 3.4 min (32 atoms, 104 k-points, cell with vacuum) on 16 vCPUs (AMD EPYC), summing to 11 min.", "r²SCAN single point (32 atoms, 104 k-points, spin-polarised, cell with vacuum): 3.2 min on 16 vCPUs (AMD EPYC).", "Together these used 5.7 vCPU-hours.", "These runs were for 5 cuts of its faces together."]}}